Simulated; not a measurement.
{"title": "Diffusion of Y through Mo₃Al, by Mo vacancies", "series": ["Guests in Mo₃Al, on the Mo site", "Y in intermetallic compounds, on a host atom's site"], "method": "Plane-wave PAW DFT in our DFT code, in a neutral periodic cell of the ideal crystal, of fixed size, at 0 K, with no zero-point energy or spin–orbit coupling. The learned potential PET-MAD-S 1.6 proposed starting structures, and gives none of the values. r²SCAN relaxed them with quicker settings: a 2×2×2 k-mesh, a smearing of 0.2 eV, coarser grids, larger cores for a host's late metals, and plane waves that fade out around 390 eV. r²SCAN's energies are single points at those structures, on a 5×5×5 mesh (interpolated from a coarser one) with that cutoff at 450 eV and a search for lower electronic and magnetic states, and are extrapolated from a smearing of 0.1 eV to none. PBEsol, RPBE and optB86b-vdW gave single points on the coarse mesh, with spin only where r²SCAN has moments and with those structures stretched to each one's own lattice, and take r²SCAN's correction for the mesh.", "search": "The potential found 12 forms and tried 75 paths between them. r²SCAN then made 21 relaxations, screened the saddles that could matter by single points, and made 15 climbing-image elastic bands, from bent starts. No saddle's vibrations were calculated. The search allows one vacancy, within 4.7 Å of the guest, and at most one host atom on a wrong site, so it leaves out clusters of vacancies. This is diffusion through the perfect lattice, while in a real film grain boundaries are often much faster.", "definitions": "The migration barrier is the highest saddle of the lowest path found on which the guest can travel without end, over the defect's lowest form. The pair has to travel as a whole, so the vacancy must also get round the guest, or leave it and come back. A binding energy is positive where the two attract. The activation energies are the highest saddle over the lone guest on its site, with and without the cost of making the vacancy, and hold at low temperature while few guests are paired. But where a vacancy costs less than the binding energy, most guests on these sites are paired in equilibrium, so the one with equilibrium vacancies counts from the pair, and equals the migration barrier. Clusters aren't allowed for. A guest that prefers another sort of site has to pay that difference too. A removed host atom goes to a reservoir at either of two limits. Each is where the host meets that pure element (body-centred cubic Mo; face-centred cubic Al) or, if that comes first, where the other element's vacancies cost nothing. Each method has its own limits, which are named as in r²SCAN. These are outer bounds, which ignore antisites, the host's other compounds and any that the guest would form. A relaxation volume is by how much the defect would swell a free crystal, and directions are on the conventional cell's three axes.", "known_errors": "Against measurements, the main method's activation energies with equilibrium vacancies, taken at a pure element's chemical potential or midway between the two and not at these records' narrower limits, were 51% off on average (2.25 eV, and at worst 101% too high, for Mo in MoSi₂) for 10 cases in TiC, ZrC, NbC, NiAl, MoSi₂, TiSi₂, CoSi₂ and TiN, and 9 were too high. That misses our mark for the values. The other functionals erred alike. The cell's size and the search's limits explain a part. The rest, which wasn't tested, is probably that real samples are off stoichiometry, and diffuse by clusters of defects or along boundaries. So diffusion in a real film may be many decades faster. The barrier wasn't checked apart from the other terms. In tests, a final mesh 1.6 times as dense moved 9 barriers by 0.01 eV on average (0.4% of their size, and 0.03 eV at most), and 21 vacancies' formation energies by 0.03 eV on average (1.4% of their size, and 0.13 eV at most). Cells of twice the size moved 14 barriers by 0.09 eV on average (3.0% of their size, and 0.39 eV at most), and 12 vacancies' formation energies by 0.07 eV on average (2.3% of their size, and 0.29 eV at most). VASP in our DFT code's place moved 7 barriers by 0.01 eV on average (0.3% of their size, and 0.02 eV at most), and 4 vacancies' formation energies by 0.01 eV on average (0.3% of their size, and 0.02 eV at most). The search can miss a lower path or form. Of 53 routes that a test searched again, twice as hard and with other potentials, 4 ended with a saddle or a resting form over 0.1 eV lower, and 2 with one that much higher, by up to 23% of the barrier. Binding energies are less sure in proportion. The denser mesh moved 7 of them by 0.03 eV on average (9% of their size, and 0.06 eV at most), and the larger cells moved 10 by 0.04 eV (10%, and 0.14 eV at most).", "host": {"name": "Mo₃Al", "structure": "Cr₃Si type (A15)", "space_group": "Pm-3n (223)", "r²SCAN lattice constants, Å": [4.947, 4.947, 4.947], "r²SCAN bulk modulus, GPa": 235, "supercell": "128 sites, at least 13.99 Å from their images", "formation energy, eV per atom": {"r²SCAN": -0.26, "PBEsol": -0.24, "RPBE": -0.23, "optB86b-vdW": -0.23}, "r²SCAN mean Bader charges, e": {"Mo": -0.39, "Al": 1.18}, "r²SCAN chemical potentials, in eV from the pure elements'": {"Mo-rich": {"Mo": 0.0, "Al": -1.03}, "Al-rich": {"Mo": -0.34, "Al": 0.0}}}, "values": {"migration barrier, eV": {"r²SCAN": 4.7, "PBEsol": 4.57, "RPBE": 4.38, "optB86b-vdW": 4.42}, "vacancy's formation energy, eV": {"against pure Mo": {"r²SCAN": 3.36, "PBEsol": 3.35, "RPBE": 3.05, "optB86b-vdW": 3.2}, "Mo-rich": {"r²SCAN": 3.36, "PBEsol": 3.35, "RPBE": 3.05, "optB86b-vdW": 3.2}, "Al-rich": {"r²SCAN": 3.02, "PBEsol": 3.03, "RPBE": 2.74, "optB86b-vdW": 2.9}}, "activation energy with equilibrium vacancies, eV": {"Mo-rich": {"r²SCAN": 6.31, "PBEsol": 6.29, "RPBE": 5.78, "optB86b-vdW": 6.02}, "Al-rich": {"r²SCAN": 5.97, "PBEsol": 5.98, "RPBE": 5.47, "optB86b-vdW": 5.72}}, "binding energy of the lowest pair, eV": {"r²SCAN": 1.75, "PBEsol": 1.62, "RPBE": 1.65, "optB86b-vdW": 1.6}, "activation energy at a fixed concentration of vacancies, eV": {"r²SCAN": 2.95, "PBEsol": 2.95, "RPBE": 2.73, "optB86b-vdW": 2.81}, "r²SCAN binding energy of a pair 4.63 Å apart, partly with the quicker settings, eV": -0.04, "the path's highest hop that moves the guest": {"in which": "an atom of Mo moves 3.31 Å and the guest moves 1.2 Å", "its top over the lowest pair, eV": {"r²SCAN": 4.7, "PBEsol": 4.57, "RPBE": 4.38, "optB86b-vdW": 4.42}}, "directions": "That barrier is for travel along [0 1 0] or any equivalent. A vacancy that goes further than 4.7 Å from the guest wasn't tried, and might open more directions at that barrier.", "migration barrier in all three dimensions (an upper bound), eV": {"r²SCAN": 4.83, "PBEsol": 4.68, "RPBE": 4.48, "optB86b-vdW": 4.53}, "agreement": "r²SCAN, PBEsol, RPBE and optB86b-vdW put the migration barrier from 4.38 to 4.70 eV, a spread of 7% of r²SCAN's value."}, "rates": {"about": "Each is log₁₀ of a rate in s⁻¹, as ν exp(−E/kT) with that functional's energy. ν is 4.4 THz, the frequency in a sine-shaped well of the limiting hop's r²SCAN height, length and mass. That leaves out the entropy and the number of equivalent hops, which can add two or more decades, and an error of 0.1 eV is 0.75 decades at 400 °C.", "one pair's passages over the highest saddle": {"100 °C": {"r²SCAN": -50.9, "PBEsol": -49.1, "RPBE": -46.5, "optB86b-vdW": -47.0}, "400 °C": {"r²SCAN": -22.6, "PBEsol": -21.6, "RPBE": -20.1, "optB86b-vdW": -20.4}, "800 °C": {"r²SCAN": -9.5, "PBEsol": -8.8, "RPBE": -7.9, "optB86b-vdW": -8.1}}}, "the lowest form, in r²SCAN": {"form": "The guest lies off the sites, 1.21 Å from the nearest. Empty sites: Mo (1.2 Å from the guest), Mo (1.3 Å from the guest).", "guest's nearest atoms' distances, Å": {"Al": [2.72, 2.72, 3.4, 3.4, 3.44, 3.44], "Mo": [2.93, 2.93, 2.94, 2.94]}, "guest's Bader charge, e": 1.41, "guest's Bader volume, Å³": 15.1, "guest's moment, μB": 0.0, "relaxation volume, Å³": 4.2, "atoms around the guest (x y z from it, Å)": "Al 0.03 0.00 -2.72; Al 0.03 0.00 2.72; Mo 0.02 2.64 -1.28; Mo 0.02 -2.64 1.28; Mo 0.03 2.64 1.29; Mo 0.02 -2.64 -1.29; Al -2.38 2.43 0.00; Al -2.38 -2.43 0.00; Al 2.43 -2.43 0.00; Al 2.43 2.43 0.00"}, "the highest saddle, in r²SCAN": {"on a hop in which": "an atom of Mo moves 3.31 Å and the guest moves 1.2 Å", "guest's nearest atoms' distances, Å": {"Mo": [2.57, 2.65, 3.02, 3.05, 3.11, 3.13, 3.14, 3.15, 3.16], "Al": [2.82, 2.85, 2.9, 2.93]}, "guest's Bader charge, e": 1.19, "guest's Bader volume, Å³": 14.0, "guest's moment, μB": 0.0, "relaxation volume, Å³": 9.7, "atoms around the guest (x y z from it, Å)": "Mo 2.12 0.79 1.23; Mo -2.65 0.01 0.08; Al 1.12 -2.59 0.05; Al -1.42 0.00 -2.47; Al 1.04 2.70 -0.08; Al -1.36 0.02 2.59; Mo 1.08 1.24 -2.53; Mo 1.06 -1.26 -2.56; Mo -1.39 -2.52 -1.19; Mo -1.38 -2.49 1.31; Mo -1.43 2.52 -1.21; Mo 1.17 -1.19 2.67; Mo -1.41 2.52 1.29"}, "path": {"about": "Energies here are r²SCAN's with the quicker settings, over form A, which is the lowest with the final ones. These hops can be repeated without end, and each round advances the guest by 2.47 Å along [0 1 0] on average.", "forms": {"A": {"energy, eV": 0.0, "form": "The guest lies off the sites, 1.21 Å from the nearest. Empty sites: Mo (1.2 Å from the guest), Mo (1.3 Å from the guest)."}, "B": {"energy, eV": 1.58, "form": "The guest is on a site of Mo, 0.16 Å from its centre. Empty site: Mo (2.9 Å from the guest)."}}, "hops": [{"from": "A", "to": "B", "in which": "an atom of Mo moves 3.31 Å and the guest moves 1.2 Å", "top, eV": 4.65}, {"from": "B", "to": "B", "in which": "the guest moves 2.71 Å", "top, eV": 3.02}, {"from": "B", "to": "A", "in which": "an atom of Mo moves 3.31 Å and the guest moves 1.2 Å", "top, eV": 4.65}]}, "run_times": ["r²SCAN relaxation of the perfect supercell, in our DFT code (128 atoms): 73 s on 16 vCPUs (AMD EPYC).", "r²SCAN single points at the full cutoff, on the fine mesh with a search for lower electronic states, and on the coarse mesh, in our DFT code, 7 runs (127 to 128 atoms): 38 to 47 s each on one H100.", "single points in PBEsol, RPBE, optB86b-vdW, in our DFT code, 4 runs (127 to 128 atoms): 11 to 27 s each on one H100.", "relaxations of a reference crystal or molecule in each functional, in our DFT code, 8 runs (1 to 8 atoms): 5 to 21 s each on 8 vCPUs (AMD EPYC).", "a search for forms and paths with the learned potential PET-MAD-S 1.6, which only proposes structures (127 atoms): 1,360 s on 8 vCPUs (AMD EPYC).", "a stretch of the search for the lowest path, which is many r²SCAN relaxations and elastic bands, in our DFT code (127 atoms): 552 s on one H100.", "a search for single sites' forms with the learned potential PET-MAD-S 1.6, which only proposes structures, 2 runs (127 to 128 atoms): 78 to 300 s each on 4 vCPUs (AMD EPYC).", "r²SCAN relaxations of one site, in our DFT code, 2 runs (127 to 128 atoms): 177 to 239 s each on 8 vCPUs (AMD EPYC, AMD EPYC 9755)."]}